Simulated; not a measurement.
{"formula": "Zr3IrPd2", "space_group": "Cmmm", "property": "optical response and colour of a metal", "method": {"name": "r²SCAN", "program": "dft", "known_error": "In our tests on 21 metals, its reflectance near 633 nm missed the measured one by 4 percentage points in the median, but by 19 to 28 in copper, TiN and AuAl₂, and in an earlier test by 38 in VN."}, "notes": ["The spectrum is that of independent particles, without local fields or spin–orbit coupling. The free electrons' damping isn't calculated, but taken as 0.1 eV. The transitions between bands are smeared by 0.1 eV, and their lifetimes, which would smooth peaks and dips, are left out.", "A reflectance is a flat surface's at normal incidence, and the colour is that of its mirror reflection in daylight. They and ε are means over polarisations. The film is free-standing and has that mean ε, and the sunlight is AM1.5G. The sphere is far smaller than the wavelength, and a value for a range is a mean over photon energy. The dip is the lowest clear local minimum from 390 to 750 nm, and its place is only rough.", "The lowest plasmon is taken as the first energy at which ε₁ rises through zero with an ε₂ under 2, or under 5 if that zero is sharp. The strongest peak of energy loss can lie far higher. Over 8 eV ε₁ often grazes zero, so the plasmon can be many eV wide, and another zero could have counted. Its energy hasn't been tested against measurement."], "values": {"unscreened_plasma_energy_of_free_electrons_eV": 4.52, "least_unscreened_plasma_energy_over_polarisations_eV": 3.31, "polarisation_of_plasmon_and_onset": "along c", "lowest_plasmon_eV": 12.33, "interband_onset_eV": null, "reflectance_percent": {"450 nm": 41, "550 nm": 49, "633 nm": 59, "650 nm": 61}, "permittivity_at_633_nm": {"ε1": -6.7, "ε2": 13}, "dip_in_reflectance": {"wavelength_nm": 400, "reflectance_percent": 37}, "interband_ε2": {"0.5 eV": 87, "0.75 eV": 64, "1 eV": 46, "1.25 eV": 34, "1.5 eV": 22, "2 eV": 12, "3 eV": 10, "5 eV": 13}, "plasmonic_quality_−ε1/ε2_at_633_nm": 0.52, "colour_CIELAB": {"L*": 76, "a*": 5, "b*": 11, "C*": 12}, "sunlight_absorbed_by_an_opaque_piece_percent": 37, "daylight_through_a_10_nm_film_percent": 36, "width_of_hyperbolic_range_eV": 0.0, "absorption_of_a_small_sphere_in_water_um2_per_um3": {"400 to 700 nm": 21, "700 to 1350 nm": 4.4}, "mean_interband_ε2_from_800_to_2500_nm": 48}, "structure": {"cell": {"a": 4.731, "b": 14.935, "c": 3.122}, "sites": [["Zr", "2a", 0, 0, 0], ["Zr", "4i", 0, 0.3439, 0], ["Ir", "2c", 0.5, 0, 0.5], ["Pd", "4j", 0, 0.1859, 0.5]], "relaxed_in": "r²SCAN", "starting_structure": "a calculated one from the Alexandria database"}, "ground_state": {"method": "r²SCAN", "program": "dft", "energy_above_hull_meV_per_atom": 85, "magnetic_order": "none"}, "notes_on_the_results": {"notes": ["The free electrons' plasma energy is 4.52 eV (4.6 along a, 3.3 along b and 5.4 along c). The plasmon is given for light polarised along c, where the crystal conducts best. That polarisation's ε₁ first rises through zero at 2.37 eV, but with an ε₂ of 11 that is too damped to count as a plasmon. The lowest zero that is sharp, or has little loss, is the plasmon at 12.33 eV.", "Up to 8 eV, the mean ε₂ of the transitions between bands has a local peak of 14 at 4.2 eV. For light polarised along c, the ε₂ of the transitions between bands is already over 1 at 0.3 eV, the lowest energy that is looked at, so no onset is given. A clear window, in which it stays under 1 just above the plasmon, is looked for only where the plasmon lies under 5 eV.", "At 633 nm, depending on the polarisation, it reflects 57% along a, 62% along b and 60% along c, a contrast of 5 points.", "The absorption of a small sphere of it in water has no strong, clear peak between 0.5 and 5 eV. The sphere's plasmon needs ε₁ near −3.5 and a small ε₂.", "From 4.25 eV to 4.94 eV, ε₁ is negative for one polarisation and positive for another, and that is the widest of several such stretches. But to count as hyperbolic it has to be larger in size than ε₂ in both, and no such range is 0.05 eV wide. Within that stretch it comes nearest at 4.68 eV, where ε is 2.2 + 13i along a, 1.7 + 14i along b and −2.5 + 14i along c."]}, "run_times": {"this_property": ["r²SCAN single point with independent-particle optics (6 atoms, 540 k-points, 270-point k-mesh for the optics, 110 bands, k·p interpolation between the k-points): 67 s on 4 vCPUs (AMD EPYC)."]}}